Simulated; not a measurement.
{"formula": "LaMgPd", "space_group": "P-62m", "property": "surface energy and work function", "of": {"face": "(1 1 -2 0)", "terminations": ["2 Mg, with 3 Pd at 0.90 Å beneath it as cut", "Mg, with 2 La at 0.18 Å beneath it as cut"]}, "method": {"name": "r²SCAN on a slab", "program": "dft", "known_error": "In our r²SCAN tests, work functions were 0.2 eV too low on average and up to 0.7 (37 faces of 16 crystals), and five elements' mean surface energies within 21% of measurement; compounds' are untested."}, "notes": ["The surface stress is rough: in our test on one face of a metal, it went from 0.8 to 1.9 N/m with the mesh and the thickness.", "The cut breaks 17.9 La–Mg (3.41 to 3.50 Å), 9.0 La–Pd (3.12 to 3.25 Å), 7.2 La–La (4.04 Å) and 7.2 Mg–Pd (3.05 Å) bonds per nm², for the two new faces together.", "The slab's two sides differ, so its energy and stress are their means, and any pair of numbers is in the order of the terminations.", "The slab is bare and stoichiometric. A learned potential (PET-OMat) chose its cut and starting positions, from which r²SCAN relaxed it, with its middle held. A reconstruction may have been missed, and no other thickness was tried."], "structure": {"cell": {"a": 7.764, "c": 4.145}, "sites": [["La", "3f", 0.4181, 0, 0], ["Mg", "3g", 0.7673, 0, 0.5], ["Pd", "1a", 0, 0, 0], ["Pd", "2d", "1/3", "2/3", 0.5]], "relaxed_in": "r²SCAN", "starting_structure": "a calculated one from the Materials Project", "slab": {"atoms": 27, "thickness_A": 11.6, "surface_cell": {"a": 4.14, "b": 13.45, "gamma": 90.0}}}, "values": {"mean_surface_energy_J_per_m2": 0.92, "work_function_eV": [3.31, 2.79], "mean_tensile_surface_stress_averaged_over_directions_N_per_m": 0.9, "outer_atoms_move_out_from_slab_middle_A": [{"Mg": -0.05}, {"Mg": -0.08}]}, "ground_state": {"method": "r²SCAN", "program": "dft", "energy_above_hull_meV_per_atom": 0, "magnetic_order": "none"}, "notes_on_the_results": {"notes": ["Another cut of this face gives 0.98 J/m², as the mean of its two sides.", "The remaining notes are on the crystal's structure and ground state.", "An estimate puts this formula's other structure higher. It rests on a stored DFT result in the DFT code's r²SCAN+rVV10, shifted by a fit to the scale of the DFT code's r²SCAN. Only the shift depends on a structure that a learned potential relaxed."]}, "run_times": {"this_property": ["The learned potential PET-OMat, first guess at the structure, which DFT may not use (9 atoms): 9 s on 4 vCPUs (AMD EPYC).", "The learned potential PET-OMat, screening and relaxations of candidate slabs, 3 runs (at most 112 atoms): from 35 s (1 face) to 4.9 min (10 faces) on 16 vCPUs (AMD EPYC), summing to 6.7 min.", "r²SCAN relaxation in a fixed cell, 4 runs (cell with vacuum): from 39 s (27 atoms, 25 k-points, 4 steps) to 7.5 min (54 atoms, 18 k-points, 8 steps) on 16 vCPUs (AMD EPYC), summing to 9.5 min.", "r²SCAN single point, 5 runs: from 40 s (27 atoms, 49 k-points, cell with vacuum) to 4.9 min (54 atoms, 42 k-points, cell with vacuum) on 16 vCPUs (AMD EPYC), summing to 8.1 min.", "r²SCAN single point, 3 runs (9 atoms): from 37 s (784 k-points) to 2.4 min (1,190 k-points) on 4 vCPUs (AMD EPYC), summing to 5.1 min.", "Together these used 6.8 vCPU-hours.", "These runs were for 4 cuts of its faces together."]}}